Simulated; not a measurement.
{"material": "amorphous SiO₂/largely crystalline HfO₂ with an oxide layer of 50% Mg and 50% Ti", "family": "dipole layers between amorphous silica and largely crystalline hafnia", "design": {"dopant": "Mg", "codopant": "Ti", "share": 50}, "added_cations_1e14_per_cm2": {"Mg": 3.63, "Ti": 3.63}, "method": "Learned potentials made this structure. NEP89 quenched the two films, and PET-MAD relaxed them, and then, with every mass set to 25 u, melted the middle of the stack at 5000 K, held it at 3200 K for 4.5 ps, cooled it to 1400 K in 9 ps and then to 100 K, and relaxed it. r²SCAN at 500 eV (PAW, Γ point, dipole correction) then relaxed it for up to 12 steps, towards 0.12 eV/Å. Atoms tagged 0 stayed where the potentials put them, and those tagged 2 moved as one body. The undoped stacks' and crystalline oxides' values were calculated beforehand in the DFT code, with the same PAW files. A threshold shift is the vacuum step of a blank, which is the same stack with a layer of HfO₂, less this stack's.", "check_against_measurements": "This method missed its check: for six elements, differences between mean shifts were 0.32 V off, where 0.25 was allowed and predicting no change gives 0.44. That supports a large change's direction, and not its size. The other quantities are unchecked. Measured with Ti alone, in other stacks: about +0.25 V for 1 nm of its oxide (Maeng et al., Applied Physics Letters 96, 082905, 2010).", "limits": "There is no silicon channel, gate metal or fixed charge, and the layer was put at the interface by hand. The potentials have no explicit long-range electrostatics. PET-MAD's energies favour large dipoles more than r²SCAN's do, so it probably exaggerates differences between layers. The slab's free faces can set its gap. The melt's height is fixed by an assumed volume for each oxide, which the added thickness mostly repeats.", "note": "This is one small glass. Its step scatters from glass to glass by 0.6 to 1.2 V, depending on the layer, so only the mean of many is a prediction. A state's shares are as the DFT code divides it among the atoms, and another division would give other shares.", "zero_of_the_shifts": "The blank only adds HfO₂ to HfO₂, which should shift nothing, yet its vacuum step lies 0.26 ± 0.05 V from that of the stack with no layer, for an unknown cause. So the zero of these shifts is unsure by about that much, and those from the blank were mostly more negative than the measured ones. This layer's mean shift is negative from the blank and positive from the stack with no layer, so the calculation doesn't show which way it moves a threshold.", "threshold_shift_of_all_cells_V": {"mean": -0.203, "standard_error": 0.084, "cells": 128, "mean_from_the_stack_with_no_layer": 0.062}, "r2SCAN": {"vacuum_step_hafnia_less_silica_eV": -0.067, "slab_gap_eV": 2.645, "highest_filled_state_shares": {"O": 0.94, "Si": 0.0, "Hf": 0.04, "Ti": 0.0, "Mg": 0.02}, "lowest_empty_state_shares": {"O": 0.5, "Si": 0.49, "Hf": 0.0, "Ti": 0.0, "Mg": 0.01}, "threshold_shift_V": -1.426, "largest_force_left_eV_per_angstrom": 0.431, "dopants": {"Mg": {"effective_coordination_number": 3.96, "oxygen_bond_angstrom": 1.993, "share_of_its_oxygens_on_Si": 0.58, "share_of_its_oxygens_on_Hf": 0.42}, "Ti": {"effective_coordination_number": 4.83, "oxygen_bond_angstrom": 1.927, "share_of_its_oxygens_on_Si": 0.11, "share_of_its_oxygens_on_Hf": 0.95}}, "Si_O_Si_bridges": 42, "oxygens_on_one_Si": 11, "O_O_bonds": 0}, "HSE06_on_that_structure": {"vacuum_step_hafnia_less_silica_eV": -0.195, "slab_gap_eV": 3.735}, "structure_from_the_learned_potentials": {"cell_angstrom": [10.5, 10.5, 28.0], "elements": "O Si Si O O Si Si O O Si O O Si O O O O O Si O O O O O O O O O Si O O Si O O O Si Si O O O Si O O O Si O O Si O O Si Si Si O Si O O O O Si O O Si Si Si O Si Si O O O O Hf Hf O Hf Hf O O O Hf Hf O O O O O O O O O O Hf O O O Hf Hf Hf O O O O O O Hf O Hf O O O O O O O O O Hf Hf Hf O O O Hf O O O Hf O O Hf Hf Hf O O Hf O O Hf O O Hf O Hf O Ti O Mg O Ti O Ti Mg O O O O Mg O Mg Ti O O O", "tags": "10001011111010010011000010101010111011110000100001011100011010100010011012111211221212221212222112122111222112121122222121111112121121222211112211111111111111111111", "positions_angstrom": [[9.973, 10.32, 9.983], [2.773, 7.508, 5.888], [5.548, 6.995, 6.692], [3.584, 1.217, 7.633], [2.493, 2.25, 9.721], [3.217, 6.475, 8.398], [10.37, 4.958, 10.4], [3.284, 2.895, 12.177], [3.634, 10.347, 9.685], [7.21, 9.031, 15.306], [7.744, 1.267, 9.833], [2.497, 7.604, 7.488], [2.439, 9.65, 10.509], [8.548, 8.969, 5.73], [0.393, 4.509, 6.467], [0.036, 8.699, 12.015], [6.854, 7.806, 7.204], [10.115, 5.268, 8.83], [3.717, 1.362, 9.202], [7.286, 8.076, 16.666], [9.142, 8.653, 8.3], [6.147, 5.694, 5.93], [2.276, 0.732, 5.501], [8.913, 0.657, 7.267], [1.312, 4.266, 10.758], [10.33, 0.14, 5.123], [3.286, 8.759, 11.544], [8.212, 4.478, 7.174], [0.03, 10.242, 11.566], [4.796, 1.503, 5.351], [9.139, 4.166, 11.069], [2.027, 4.667, 6.42], [3.127, 6.731, 9.988], [9.859, 0.478, 12.853], [5.145, 2.078, 9.647], [0.05, 9.358, 8.721], [5.381, 3.737, 9.433], [3.69, 10.018, 14.246], [5.16, 0.454, 12.307], [1.982, 6.737, 12.373], [6.69, 4.342, 6.631], [7.545, 0.778, 5.007], [4.416, 7.71, 5.736], [2.776, 3.269, 6.011], [9.982, 10.386, 14.433], [5.593, 3.934, 7.773], [2.401, 5.958, 5.452], [9.656, 5.201, 7.282], [9.346, 6.672, 6.671], [8.688, 9.479, 14.758], [8.824, 0.057, 5.735], [2.734, 3.468, 10.789], [0.408, 7.157, 12.16], [1.377, 8.806, 9.577], [1.202, 10.078, 5.828], [2.55, 5.073, 7.908], [4.798, 6.534, 8.052], [10.392, 6.507, 10.801], [3.999, 4.308, 10.06], [6.364, 1.635, 5.764], [6.67, 4.172, 10.275], [6.475, 1.238, 7.346], [7.61, 4.085, 11.694], [3.366, 1.736, 6.118], [7.773, 1.135, 8.329], [0.888, 9.844, 7.418], [3.346, 7.116, 11.568], [8.456, 7.984, 6.996], [6.737, 3.186, 5.519], [4.684, 6.929, 12.397], [7.285, 2.692, 12.418], [1.851, 8.677, 5.235], [5.98, 1.566, 16.515], [4.534, 2.178, 22.567], [5.363, 2.404, 14.745], [7.822, 3.404, 18.51], [7.871, 8.792, 18.634], [2.783, 1.03, 22.992], [8.336, 10.419, 17.425], [7.438, 2.943, 16.48], [2.781, 10.096, 21.464], [6.287, 10.094, 21.462], [1.555, 6.846, 18.101], [4.534, 3.431, 20.986], [6.218, 5.53, 15.418], [6.286, 8.721, 22.932], [9.784, 8.72, 22.944], [8.045, 8.683, 20.981], [3.873, 9.774, 17.18], [2.782, 6.282, 22.993], [6.372, 10.364, 15.698], [4.534, 0.706, 21.177], [9.782, 4.84, 21.468], [8.034, 5.959, 21.173], [6.285, 1.029, 22.991], [6.389, 7.425, 18.895], [6.057, 5.967, 17.335], [4.534, 7.429, 22.564], [4.416, 3.329, 18.824], [1.026, 8.683, 20.981], [8.036, 3.433, 20.984], [8.085, 5.257, 17.634], [6.227, 9.906, 19.278], [9.563, 2.195, 18.459], [1.033, 0.71, 21.175], [2.78, 4.842, 21.471], [4.532, 5.956, 21.178], [1.071, 3.205, 18.971], [9.966, 10.035, 19.282], [6.285, 3.471, 22.939], [6.204, 2.165, 18.566], [8.036, 0.71, 21.172], [2.704, 7.243, 15.609], [10.237, 6.528, 16.002], [1.033, 3.432, 20.988], [2.78, 8.722, 22.932], [6.284, 6.281, 22.991], [8.036, 2.176, 22.566], [6.284, 4.843, 21.468], [1.102, 2.892, 15.639], [4.535, 8.681, 20.981], [2.813, 1.878, 19.407], [1.313, 1.799, 17.423], [3.987, 1.54, 13.573], [6.122, 4.62, 19.172], [9.598, 7.592, 18.762], [9.905, 4.529, 19.397], [8.035, 7.429, 22.564], [10.14, 6.462, 13.353], [9.78, 3.469, 22.942], [2.506, 9.199, 15.565], [0.94, 8.598, 18.897], [1.03, 7.43, 22.565], [2.711, 4.459, 19.375], [9.781, 6.277, 22.993], [9.784, 10.091, 21.466], [9.784, 1.026, 22.993], [1.031, 5.957, 21.177], [4.682, 8.658, 18.803], [4.274, 4.658, 17.238], [2.782, 9.648, 19.376], [10.012, 5.87, 17.83], [2.784, 3.471, 22.944], [1.033, 2.176, 22.57], [1.588, 0.21, 11.399], [2.785, 5.908, 16.879], [6.401, 8.331, 14.088], [6.934, 3.812, 14.556], [0.978, 4.368, 17.341], [9.925, 0.628, 17.552], [10.104, 1.096, 15.577], [0.425, 5.559, 14.709], [6.461, 1.388, 11.324], [0.823, 9.499, 14.577], [2.09, 4.782, 15.258], [4.054, 1.883, 17.254], [1.216, 9.842, 17.293], [6.128, 6.454, 13.68], [2.315, 1.798, 14.654], [4.919, 9.109, 12.979], [2.794, 0.701, 17.992], [4.253, 7.054, 17.643], [10.147, 3.937, 14.752], [7.257, 5.14, 12.842]]}, "structure_after_r2SCAN": {"cell_angstrom": [10.5, 10.5, 28.0], "elements": "O Si Si O O Si Si O O Si O O Si O O O O O Si O O O O O O O O O Si O O Si O O O Si Si O O O Si O O O Si O O Si O O Si Si Si O Si O O O O Si O O Si Si Si O Si Si O O O O Hf Hf O Hf Hf O O O Hf Hf O O O O O O O O O O Hf O O O Hf Hf Hf O O O O O O Hf O Hf O O O O O O O O O Hf Hf Hf O O O Hf O O O Hf O O Hf Hf Hf O O Hf O O Hf O O Hf O Hf O Ti O Mg O Ti O Ti Mg O O O O Mg O Mg Ti O O O", "tags": "10001011111010010011000010101010111011110000100001011100011010100010011012111211221212221212222112122111222112121122222121111112121121222211112211111111111111111111", "positions_angstrom": [[10.08, 10.633, 9.7], [2.773, 7.508, 5.888], [5.548, 6.995, 6.692], [3.584, 1.217, 7.633], [2.384, 2.35, 9.669], [3.217, 6.475, 8.398], [10.245, 5.026, 10.418], [3.123, 3.03, 12.116], [3.484, 10.411, 9.668], [6.77, 9.304, 14.878], [7.615, 1.203, 9.836], [2.497, 7.604, 7.488], [2.387, 9.64, 10.533], [8.548, 8.969, 5.73], [0.393, 4.509, 6.467], [-0.563, 8.96, 11.634], [6.854, 7.806, 7.204], [10.115, 5.268, 8.83], [3.609, 1.425, 9.202], [7.276, 8.56, 16.229], [9.142, 8.653, 8.3], [6.147, 5.694, 5.93], [2.276, 0.732, 5.501], [8.913, 0.657, 7.267], [1.234, 4.43, 10.761], [10.33, 0.14, 5.123], [3.384, 8.715, 11.417], [8.212, 4.478, 7.174], [-0.133, 10.495, 11.341], [4.796, 1.503, 5.351], [9.048, 4.192, 11.096], [2.027, 4.667, 6.42], [2.932, 6.703, 9.951], [9.633, 0.888, 12.463], [5.042, 2.11, 9.658], [0.05, 9.358, 8.721], [5.33, 3.749, 9.419], [3.042, 10.038, 14.014], [4.832, 0.605, 12.267], [1.572, 7.205, 12.232], [6.69, 4.342, 6.631], [7.545, 0.778, 5.007], [4.416, 7.71, 5.736], [2.776, 3.269, 6.011], [9.415, 10.791, 14.018], [5.593, 3.934, 7.773], [2.401, 5.958, 5.452], [9.656, 5.201, 7.282], [9.346, 6.672, 6.671], [7.981, 10.064, 14.088], [8.824, 0.057, 5.735], [2.636, 3.597, 10.715], [-0.016, 7.491, 11.984], [1.296, 8.777, 9.639], [1.202, 10.078, 5.828], [2.55, 5.073, 7.908], [4.798, 6.534, 8.052], [10.078, 6.58, 10.742], [3.946, 4.361, 9.99], [6.364, 1.635, 5.764], [6.624, 4.18, 10.241], [6.475, 1.238, 7.346], [7.502, 4.114, 11.699], [3.366, 1.736, 6.118], [7.773, 1.135, 8.329], [0.888, 9.844, 7.418], [3.051, 7.087, 11.534], [8.456, 7.984, 6.996], [6.737, 3.186, 5.519], [4.176, 6.467, 12.401], [7.134, 2.731, 12.426], [1.851, 8.677, 5.235], [5.589, 1.568, 16.398], [3.746, 2.354, 22.195], [4.921, 2.469, 14.663], [7.199, 3.63, 18.33], [7.181, 9.119, 18.162], [1.994, 1.205, 22.619], [7.457, 11.0, 17.103], [6.914, 3.087, 16.317], [1.992, 10.271, 21.092], [5.498, 10.269, 21.09], [0.722, 7.023, 17.88], [3.745, 3.606, 20.614], [5.632, 5.6, 15.207], [5.497, 8.897, 22.56], [8.996, 8.896, 22.572], [7.256, 8.858, 20.609], [3.047, 9.771, 16.833], [1.993, 6.458, 22.621], [5.646, 10.393, 15.317], [3.745, 0.882, 20.804], [8.993, 5.016, 21.096], [7.245, 6.134, 20.801], [5.496, 1.204, 22.618], [5.667, 7.704, 18.154], [5.259, 5.96, 17.076], [3.745, 7.604, 22.192], [3.743, 3.352, 18.521], [0.237, 8.858, 20.609], [7.248, 3.608, 20.612], [7.299, 5.455, 17.429], [5.416, 10.071, 18.859], [8.956, 2.379, 18.222], [0.244, 0.885, 20.803], [1.992, 5.017, 21.099], [3.744, 6.131, 20.806], [0.353, 3.41, 18.597], [9.123, 10.242, 18.825], [5.497, 3.646, 22.566], [5.584, 2.349, 18.387], [7.247, 0.885, 20.8], [1.575, 7.286, 15.375], [9.337, 6.59, 15.692], [0.244, 3.607, 20.616], [1.991, 8.897, 22.56], [5.495, 6.456, 22.619], [7.247, 2.352, 22.194], [5.495, 5.018, 21.096], [0.563, 3.13, 15.226], [3.746, 8.856, 20.609], [2.055, 2.076, 19.04], [0.652, 2.027, 17.041], [3.564, 1.615, 13.497], [5.368, 4.783, 18.908], [8.802, 7.825, 18.481], [9.123, 4.688, 19.044], [7.247, 7.604, 22.192], [9.736, 6.975, 13.269], [8.991, 3.644, 22.57], [1.735, 9.259, 15.256], [0.15, 8.802, 18.532], [0.242, 7.605, 22.193], [1.974, 4.692, 18.94], [8.992, 6.452, 22.621], [8.995, 10.266, 21.094], [8.995, 1.201, 22.621], [0.243, 6.133, 20.805], [3.906, 8.781, 18.414], [3.601, 4.629, 16.968], [1.997, 9.862, 19.015], [9.206, 6.117, 17.549], [1.995, 3.647, 22.571], [0.244, 2.351, 22.198], [1.51, 0.135, 11.468], [2.023, 5.879, 16.763], [6.024, 8.373, 13.777], [6.453, 3.877, 14.433], [0.178, 4.605, 16.984], [9.214, 0.917, 17.176], [9.463, 1.438, 15.205], [0.018, 5.967, 14.546], [6.308, 1.394, 11.368], [0.122, 9.751, 14.253], [1.694, 4.896, 15.159], [3.545, 1.792, 17.043], [0.437, 10.057, 16.925], [5.778, 6.475, 13.481], [1.784, 1.936, 14.375], [4.542, 9.342, 12.992], [2.073, 0.852, 17.632], [3.42, 7.083, 17.337], [9.878, 4.274, 14.159], [7.039, 5.201, 12.77]]}, "run_times": ["melt and quench of 2 cells with the learned potential PET-MAD, 64 runs (164 atoms): 3,174 to 5,339 s each on 4 vCPUs (AMD EPYC, Intel Xeon).", "r²SCAN relaxation, 128 runs (164 atoms): 105 to 850 s each on 16 vCPUs (AMD EPYC, Intel Xeon).", "HSE06 single point, 4 runs (164 atoms): 424 to 1,184 s each on 16 vCPUs (AMD EPYC, Intel Xeon)."]}